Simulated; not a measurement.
{"material": "amorphous Co₆₀Ti₁₉B₁₄Si₇", "nominal_atomic_percent": {"B": 14.0, "Co": 60.0, "Si": 7.0, "Ti": 19.0}, "how_its_cells_were_made": "The learned potential PET-OMat-S 1.0 cooled 4 melts of about 100 atoms (starting temperature 2700 to 2900 K) at 74 to 80 K/ps, with its pressure corrected to DFT's, to 45% of their starting temperature, and then to 300 K in a few ps. VASP, in r²SCAN at one k-point, with collinear spin from a ferromagnetic start, then relaxed each glass's atoms and volume at 0 K. So fast a quench leaves more disorder than a real glass has, and the composition may really crystallise or unmix.", "cell": "Number 4 of 4. One cell's values scatter about the glass's.", "atoms_in_the_cell": {"B": 14, "Co": 60, "Si": 7, "Ti": 19}, "structure": {"method": "A learned potential's quench, relaxed in r²SCAN by VASP.", "cubic_cell_side_angstrom": 10.337, "positions_angstrom": {"B": [[5.0, 2.33, 6.57], [2.46, 5.31, 1.2], [8.93, 9.5, 3.99], [1.07, 9.34, 8.86], [2.04, 0.94, 1.45], [8.36, 3.32, 3.0], [7.49, 5.89, 9.95], [9.92, 2.37, 2.85], [2.58, 8.68, 4.73], [3.71, 10.02, 4.06], [6.09, 6.73, 7.43], [7.82, 6.69, 3.92], [2.98, 2.23, 8.87], [8.01, 4.32, 8.08]], "Co": [[3.93, 8.19, 3.24], [6.73, 2.52, 8.38], [2.4, 4.64, 6.03], [6.33, 7.53, 9.39], [1.85, 9.69, 2.92], [8.06, 6.37, 7.82], [2.77, 3.79, 10.07], [6.54, 10.23, 8.79], [6.74, 3.02, 1.76], [4.43, 5.78, 6.69], [10.18, 4.37, 3.32], [7.5, 9.38, 0.46], [5.13, 3.3, 10.03], [2.08, 0.31, 5.35], [2.18, 4.79, 3.3], [4.17, 3.76, 7.81], [0.09, 0.68, 4.0], [4.04, 5.91, 2.23], [1.61, 5.8, 9.71], [7.97, 8.31, 2.84], [9.25, 3.14, 1.09], [8.52, 0.35, 5.48], [4.4, 7.82, 7.81], [2.52, 8.05, 8.99], [6.02, 9.41, 2.08], [2.69, 7.57, 1.04], [7.99, 4.79, 4.41], [8.58, 0.72, 7.95], [9.8, 6.61, 3.75], [5.98, 6.95, 3.21], [2.12, 8.47, 6.69], [9.37, 2.97, 8.68], [4.25, 3.59, 4.96], [2.8, 1.63, 3.11], [3.51, 1.53, 0.35], [4.71, 1.36, 8.47], [2.39, 0.31, 8.2], [0.04, 7.45, 8.03], [7.54, 3.87, 10.09], [2.85, 2.1, 6.72], [9.19, 2.57, 4.66], [6.61, 8.68, 6.92], [6.44, 0.91, 6.57], [6.59, 6.64, 5.47], [4.41, 1.27, 4.95], [0.11, 0.87, 1.61], [4.6, 7.93, 5.43], [8.21, 1.35, 10.24], [0.25, 1.89, 6.69], [6.11, 5.1, 8.68], [5.17, 1.21, 2.77], [8.21, 2.66, 6.63], [9.7, 9.69, 9.86], [1.81, 7.2, 3.18], [5.98, 5.35, 0.92], [0.44, 5.96, 1.56], [8.71, 7.36, 0.08], [3.79, 9.93, 1.73], [1.75, 9.69, 0.36], [0.43, 8.83, 4.71]], "Si": [[8.34, 8.62, 8.42], [2.31, 6.25, 7.64], [5.89, 1.14, 0.5], [5.18, 7.56, 1.12], [3.93, 5.89, 4.47], [0.6, 7.7, 10.28], [5.92, 4.65, 3.41]], "Ti": [[6.66, 2.33, 4.5], [4.06, 5.85, 9.72], [1.25, 6.58, 5.36], [1.3, 3.28, 1.46], [10.09, 8.66, 2.12], [8.23, 5.55, 1.89], [1.41, 3.78, 8.02], [0.11, 9.88, 6.96], [6.32, 9.57, 4.49], [9.53, 4.72, 6.29], [4.35, 9.42, 9.79], [1.4, 2.89, 4.71], [4.14, 3.51, 1.91], [0.64, 1.39, 9.56], [8.72, 7.78, 5.73], [6.39, 4.41, 6.36], [9.74, 5.16, 9.6], [8.0, 0.85, 2.48], [4.28, 9.99, 6.69]]}}, "density": {"method": "The volume that VASP's r²SCAN gave after the learned potential's quench.", "known_error": "Against 31 measured amorphous metals it was 3% high on average, and its root-mean-square error in a change was 9%.", "g_per_cm3": 7.21}}